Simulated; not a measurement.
{"formula": "Hf15SiO32", "space_group": "P1", "property": "orbital make-up of the electronic states", "method": {"name": "r²SCAN, with Löwdin's projections of the states", "program": "our DFT code", "known_error": "In our tests on 61 crystals, our DFT code and VASP agreed within 0.05 eV on a centre and 1 point on a share nine times in ten, but another choice of orbitals often changes a share by 10 to 60% of itself, and typically moves a centre by 0.1 eV, or by 0.3 for an early metal's d and 0.7 for a metal's p."}, "notes": ["Our DFT code projects the states on free atoms' orbitals, made orthogonal by Löwdin's method, and our own script averages over energy, so counts and shares are approximate.", "A shell's centre is the mean energy of the middle 80% of its filled states, over all its element's atoms, and its marks are the means around their 10% and 90% points. Its count includes its share of the bonds, so a formally empty shell has one too.", "What a shell has below the lowest energy that is counted, as in the 2s bands of N, O and F, is left out, so its count can be short.", "Energies are from the valence-band top, and states are counted down to −12 eV. A shell may have gaps between its marks, so its centre is a mean and needn't be a level. Weight in a distant band can pull a mark far out, and the centre too.", "The shares of the highest filled and the lowest empty state are means over any states that are degenerate with them. Those within 0.3 eV can differ, since a flatter band nearby can outweigh that state.", "The rest of the states lies in shells that aren't named, such as most elements' outer s, or in no orbital, as between the atoms. Most metals' empty p shells aren't projected on, so their neighbours' counts and shares take in part of that weight.", "These states are calculated without spin–orbit coupling, which would split Hf 5d.", "The remaining notes are on the crystal's structure and ground state.", "The gap in r²SCAN is typically 20 to 30% too narrow, by our tests."], "values": {"filled_shells": {"Hf 5d": {"electrons_per_atom": 1.6, "centre_eV": -3.52, "lower_mark_eV": -5.0, "upper_mark_eV": -1.4}, "Si 3p": {"electrons_per_atom": 0.8, "centre_eV": -4.69, "lower_mark_eV": -5.4, "upper_mark_eV": -2.6}, "O 2p": {"electrons_per_atom": 5.0, "centre_eV": -2.54, "lower_mark_eV": -4.7, "upper_mark_eV": -0.7}}, "shares_within_0.3_eV_of_the_valence_band_top_percent": {"O 2p": 95, "Hf 5d": 3, "the rest": 2}, "shares_within_0.3_eV_of_the_conduction_band_bottom_percent": {"Hf 5d": 84, "O 2p": 12, "the rest": 4}, "shares_of_the_highest_filled_state_percent": {"O 2p": 96, "Hf 5d": 3, "the rest": 1}, "shares_of_the_lowest_empty_state_percent": {"Hf 5d": 82, "O 2p": 14, "the rest": 4}}, "structure": {"cell": {"a": 6.956, "b": 7.61, "c": 10.207, "alpha": 87.2, "beta": 88.78, "gamma": 87.36}, "sites": [["Hf", "1a", 0, 0, 0], ["Hf", "1a", 0.0007, 0.0072, 0.513], ["Hf", "1a", 0.2418, 0.3102, 0.8055], ["Hf", "1a", 0.2432, 0.7667, 0.2504], ["Hf", "1a", 0.2448, 0.3096, 0.3071], ["Hf", "1a", 0.4885, 0.0546, 0.0388], ["Hf", "1a", 0.4917, 0.0534, 0.5418], ["Hf", "1a", 0.4909, 0.5608, 0.0075], ["Hf", "1a", 0.4955, 0.5685, 0.5143], ["Hf", "1a", 0.7413, 0.2654, 0.774], ["Hf", "1a", 0.7424, 0.2628, 0.2765], ["Hf", "1a", 0.7421, 0.7934, 0.7641], ["Hf", "1a", 0.7422, 0.8058, 0.2741], ["Hf", "1a", 0.9669, 0.5019, 0.0423], ["Hf", "1a", 0.9728, 0.5139, 0.5413], ["Si", "1a", 0.2439, 0.7758, 0.7554], ["O", "1a", 0.0158, 0.8441, 0.3612], ["O", "1a", 0.0183, 0.3112, 0.1845], ["O", "1a", 0.0246, 0.3107, 0.6784], ["O", "1a", 0.0479, 0.8159, 0.8495], ["O", "1a", 0.2164, 0.5026, 0.9322], ["O", "1a", 0.2155, 0.5283, 0.4219], ["O", "1a", 0.2164, 0.9823, 0.1335], ["O", "1a", 0.2327, 0.9478, 0.6485], ["O", "1a", 0.2649, 0.5872, 0.6749], ["O", "1a", 0.2636, 0.082, 0.4213], ["O", "1a", 0.2642, 0.0824, 0.9083], ["O", "1a", 0.293, 0.5358, 0.1679], ["O", "1a", 0.4368, 0.7605, 0.8508], ["O", "1a", 0.4577, 0.2373, 0.68], ["O", "1a", 0.4641, 0.2093, 0.1922], ["O", "1a", 0.4672, 0.767, 0.3688], ["O", "1a", 0.5246, 0.326, 0.4211], ["O", "1a", 0.5305, 0.3136, 0.922], ["O", "1a", 0.5326, 0.798, 0.1174], ["O", "1a", 0.5595, 0.8021, 0.6087], ["O", "1a", 0.6979, 0.4727, 0.1433], ["O", "1a", 0.7053, 0.4877, 0.6531], ["O", "1a", 0.7108, 0.0166, 0.3986], ["O", "1a", 0.7177, 0.9958, 0.8973], ["O", "1a", 0.7629, 0.5907, 0.9049], ["O", "1a", 0.7705, 0.5846, 0.4021], ["O", "1a", 0.7766, 0.0612, 0.6512], ["O", "1a", 0.7826, 0.0518, 0.1466], ["O", "1a", 0.9383, 0.7572, 0.6116], ["O", "1a", 0.9473, 0.2617, 0.9241], ["O", "1a", 0.9539, 0.2685, 0.4278], ["O", "1a", 0.9615, 0.7415, 0.1253]], "relaxed_in": "r²SCAN", "starting_structure": "a calculated one from the Open Quantum Materials Database"}, "ground_state": {"method": "r²SCAN", "program": "our DFT code", "energy_above_hull_meV_per_atom": 63, "magnetic_order": "none"}, "run_times": {"this_property": ["Our DFT code, r²SCAN single point with density of states (48 atoms, 48 k-points, 384-point k-mesh for the density of states): 41 min on 16 vCPUs (Intel Xeon)."]}}